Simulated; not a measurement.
{"formula": "LuAlB4", "space_group": "Cmmm", "property": "electric field gradients and quadrupole couplings", "method": {"name": "r²SCAN", "program": "dft", "known_error": "In our tests on 74 crystals, 83 quadrupole couplings of various elements lay typically 10% from the measured ones, and within 25% four times in five, though small ones can be far off."}, "notes": ["The gradients are for atoms at rest. Vzz is the tensor's principal value of largest size. A coupling is the size of eQVzz/h, for the isotope's tabulated quadrupole moment Q (Stone, IAEA, INDC(NDS)-0833, 2021). A site's number counts its element's sites in the structure's order.", "Spin–orbit coupling is left out, which can move the gradients at and beside Lu. In our tests it moved some heavy elements' by next to nothing, and Bi's in Bi₂Se₃ by over half."], "caution": "Some of these results are doubtful; see the notes after them.", "structure": {"cell": {"a": 7.262, "b": 9.248, "c": 3.49}, "sites": [["Lu", "4i", 0, 0.1998, 0], ["Al", "4g", 0.3198, 0, 0], ["B", "4h", 0.1209, 0, 0.5], ["B", "4j", 0, 0.4071, 0.5], ["B", "8q", 0.223, 0.3401, 0.5]], "relaxed_in": "r²SCAN", "starting_structure": "a measured one from the Crystallography Open Database"}, "values": {"sites": {"Lu": {"Vzz_1e21_V_per_m2": -2.8, "asymmetry": 0.35, "isotope": "175Lu", "quadrupole_coupling_size_MHz": 236, "highest_NQR_line_MHz": 50.0}, "Al": {"Vzz_1e21_V_per_m2": 0.7, "asymmetry": 0.05, "Vzz_axis": "along c", "isotope": "27Al", "quadrupole_coupling_size_MHz": 2.5, "highest_NQR_line_MHz": 0.748}, "B1": {"Vzz_1e21_V_per_m2": -0.74, "asymmetry": 0.83, "isotope": "11B", "quadrupole_coupling_size_MHz": 0.722, "highest_NQR_line_MHz": 0.4}, "B2": {"Vzz_1e21_V_per_m2": 1.43, "asymmetry": 0.1, "isotope": "11B", "quadrupole_coupling_size_MHz": 1.4, "highest_NQR_line_MHz": 0.702}, "B3": {"Vzz_1e21_V_per_m2": -1.07, "asymmetry": 0.97, "isotope": "11B", "quadrupole_coupling_size_MHz": 1.05, "highest_NQR_line_MHz": 0.601}}}, "ground_state": {"method": "r²SCAN", "program": "dft", "energy_above_hull_meV_per_atom": 0, "magnetic_order": "none"}, "notes_on_the_results": {"notes": ["By Löwdin's projections, Al's p orbital along the axis of Vzz holds 0.46 electrons, and the two across it 0.57 each on average. These counts move charge from anions to cations, so they compare only between sites with like neighbours, and to about 0.03 electron. In our tests an imbalance of under 0.2 electron followed the gradient poorly.", "At Lu, B1, B2 and B3, a coarser mesh of k-points may change the gradient by up to a quarter, or by 0.04 × 10²¹ V/m² where it is small.", "Where the asymmetry is near 1, Vzz's sign and axis say little."]}, "run_times": {"this_property": ["r²SCAN single point with electric field gradients (12 atoms, 1,620 k-points): 11 s on 16 vCPUs (AMD EPYC).", "r²SCAN single point with electric field gradients (12 atoms, 784 k-points): 18 s on 4 vCPUs (AMD EPYC).", "r²SCAN single point (12 atoms, 784 k-points): 26 s on 4 vCPUs (AMD EPYC).", "Together these used 5.9 vCPU-minutes."]}}